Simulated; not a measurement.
{"fragment": "SiHBr3", "formula": "SiHBr3", "face": "C54-TiSi₂(131)", "about": "Part of a network of reactions for the thermal atomic layer deposition of TiSi2 on itself. The slab was cut from the crystal at rev-vdW-DF2's lattice (a = 4.805, b = 8.267, c = 8.541 Å), and is 7.5 Å thick, with its lowest 50% of atoms held and Si and Ti outermost. In rev-vdW-DF2 its surface energy is 10% above that of the lowest face that was tried, (111), at chemical potentials midway between those of the film's equilibria with its two neighbouring solids. In rev-vdW-DF2's tests of this slab with Cl, CO and an adatom, a finer k-mesh than the energies' moved an energy of adsorption by up to 0.01 eV (0.8%), a wider cell (where the site was the same) by 0.008 eV (0.5%), and more held layers by 0.01 eV (0.7%), where the percentages are of those energies' mean size. By rev-vdW-DF2's static energies this ending would take up more Si even at the film's Si-poor limit, so a lone fragment here binds to a face that would probably be partly covered. The film is taken to be this form of the crystal, though it may grow in another, or be amorphous.", "method": "Plane-wave PAW DFT. rev-vdW-DF2 made the structures and vibrations, from starts that learned potentials proposed, and r²SCAN+rVV10, optB88-vdW and RPBE are single points on those structures. optB88-vdW is close kin to rev-vdW-DF2, so their agreement shows little, and RPBE has no dispersion, so it binds large fragments too weakly. A star marks what is adsorbed. Each fragment is alone in its cell on a clean face, where a film that grows is crowded and rough. Energies are electronic, with no zero-point energy unless they say so. The slab is Ti24Si48, with its lowest 36 atoms held, in a cell of 1.11 nm² by 25 Å, with a dipole correction. Its k-mesh is 2×2 shifted for structures and 3×3 shifted for energies, which are extrapolated from a Gaussian smearing of 0.2 eV. Each energy had a search for lower electronic states. rev-vdW-DF2's also tested for a magnet, and the other methods have spin only where it found one. Free molecules and solids were relaxed in rev-vdW-DF2 too, in cells and meshes of their own, and each method has one cutoff for them and the slab. Atoms count as bonded within 1.22 times the sum of their covalent radii plus 0.1 Å, and hollows of different stacking aren't told apart. Wavenumbers are with the slab held still, so by the reduced mass the stretch of a bond to one of its atoms is too low, by up to about half where that atom is much the lighter.", "search": "The learned potential PET-MAD relaxed 112 starts, which were made by bringing the free molecule down onto the face, so a form that lies behind a barrier isn't among them. It then tried 64 changes to the lowest. Another learned potential relaxed 144 more starts. DFT relaxed 5 of the proposed structures.", "known_errors": ["Against 9 binding energies of H, O and small molecules on Ru, Rh and Ir, derived from measurements, the mean absolute error was 0.33 eV (29% of the mean size) in rev-vdW-DF2, 0.49 (43%) in r²SCAN+rVV10, 0.33 (29%) in optB88-vdW and 0.29 (25%) in RPBE. In rev-vdW-DF2, all of them were too strong. RPBE's error is mostly that of NH₃ and two alkanes, which it binds too weakly or not at all. In rev-vdW-DF2, 7 differences between them of over 0.2 eV (0.61 on average) were 25% off, and 100% had the right sign. So rev-vdW-DF2 missed our pass mark (0.2 eV and 25%, with differences under 50% off and 85% right in sign). Trends between faces are barely tested. No measured case had a halogen, a precursor or a large ligand, or was on Mo or a compound.", "A random 75 early fragments were searched again, about three times as hard and from another seed. In rev-vdW-DF2 that found a state over 0.1 eV lower (3% of a mean formation energy) in 6 of them, by at most 0.8 eV. The larger ones among them had had about 50 to 65 starts on PET-MAD, where later ones have 112."], "first_starts_that_became_something_else_on_PET-MAD": {"SiBr3* + H*": 7, "SiBr2* + Br* + H*": 6, "SiHBr2* + Br*": 5, "SiHBr* + 2 Br*": 3, "others": 2}, "adsorption_energy_eV": {"reaction": "SiHBr3(g) → SiHBr3*", "rev-vdW-DF2": -1.23, "r²SCAN+rVV10": -1.21, "optB88-vdW": -1.29, "RPBE": -0.17, "range": "1.12 eV, 115% of their mean size (0.08 eV without RPBE)", "signs": "agree"}, "formation_energy_eV": {"reaction": "3 HBr(g) + SiH4(g) → SiHBr3* + 3 H2(g)", "rev-vdW-DF2": -3.52, "r²SCAN+rVV10": -3.61, "optB88-vdW": -3.65, "RPBE": -2.23, "range": "1.42 eV, 44% of their mean size (0.13 eV without RPBE)", "signs": "agree"}, "desorption": {"about": "Whole, by detailed balance with an ideal gas, assuming that every collision sticks with no barrier, on 15 sites a nm². It may react sooner. The adsorbate's atoms vibrate harmonically on a rigid slab, with imaginary modes and those under 50 cm⁻¹ raised to that, which understates the entropy of what is loosely bound.", "°C": [200, 300, 400], "rev-vdW-DF2_zero_point_change_on_adsorbing_eV": -0.02, "free_energy_of_adsorption_at_10_Pa_eV": {"rev-vdW-DF2": [0.02, 0.27, 0.52], "r²SCAN+rVV10": [0.04, 0.29, 0.54], "optB88-vdW": [-0.04, 0.21, 0.46]}, "log10_rate_constant_per_s": {"rev-vdW-DF2": [3.9, 6.0, 7.5], "r²SCAN+rVV10": [4.1, 6.2, 7.6], "optB88-vdW": [3.2, 5.5, 7.0], "range": [0.9, 0.7, 0.6]}, "unbound_at_this_structure_or_too_weakly_bound_for_a_rate_in": ["RPBE"]}, "in_rev-vdW-DF2": {"bonded": "Br to 1 Ti (×2)", "bonds_to_the_slab_Å": {"Br1–Ti(s)": [2.75], "Br5–Ti(s)": [2.71]}, "own_bonds_Å": {"Br1–Si2": 2.31, "Si2–H3": 1.5, "Si2–Br4": 2.23, "Si2–Br5": 2.31}, "bader_charge_e": -0.18, "bader_charges_e": {"Br1": -0.62, "Si2": 2.27, "H3": -0.58, "Br4": -0.62, "Br5": -0.63}, "work_function_eV": {"clean": 4.38, "with_it": 4.04}, "d_band_centre_of_the_bonded_atoms_when_clean_eV": 0.95, "largest_move_of_a_slab_atom_Å": 0.08, "wavenumbers_cm-1": "19 27 36 45 66 71 91 110 114 269 359 417 636 647 1956", "poses_and_their_eV_above_it_on_the_structures_mesh": [["Br to 1 Ti (×2)", 0.0], ["Br to 1 Ti (×2)", 0.03]], "structure_Å": "Br1 0.00 0.00 2.63; Si2 2.27 0.28 2.99; H3 3.01 -0.58 2.01; Br4 2.63 -0.20 5.13; Br5 2.89 2.48 2.66; Ti(s) -0.31 -0.73 0.00; Ti(s) 3.30 2.50 -0.02"}, "doubts": ["Some of these results are doubtful; see the notes after them."], "notes_on_the_results": {"doubts": ["In DFT 1 of its 5 starts didn't stay whole, and the lowest of those became SiHBr* + 2 Br*, so this minimum may be a high and short-lived one, whose energy is no guide to how strongly the face binds it."]}, "run_times": ["a search for a fragment's poses with the learned potential PET-MAD (77 atoms): 685 s on 16 vCPUs (AMD EPYC).", "relaxations with a learned potential, and not DFT (77 atoms): 24 s on one shared H100.", "rev-vdW-DF2 relaxation of a slab, 6 runs (72 to 77 atoms): 31 to 751 s each on 16 vCPUs (AMD EPYC, Intel Xeon).", "rev-vdW-DF2 single point on a slab, with a search for lower electronic states, 3 runs (72 to 77 atoms): 14 to 629 s each on 16 vCPUs (AMD EPYC, Intel Xeon).", "r²SCAN+rVV10 single point on a slab, with a search for lower electronic states, 2 runs (72 to 77 atoms): 104 to 155 s each on 16 vCPUs (AMD EPYC).", "optB88-vdW single point on a slab, with a search for lower electronic states, 2 runs (72 to 77 atoms): 31 to 42 s each on 16 vCPUs (AMD EPYC, Intel Xeon).", "RPBE single point on a slab, with a search for lower electronic states, 2 runs (72 to 77 atoms): 40 to 66 s each on 16 vCPUs (Intel Xeon).", "rev-vdW-DF2 force constants of an adsorbate by finite differences in the DFT code (77 atoms): 750 s on 16 vCPUs (Intel Xeon)."]}